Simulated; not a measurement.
{"material": "amorphous Si₆₃B₂₂Zn₁₅ oxide", "family": "silicate glasses and oxynitrides", "design": {"base": "Si", "second": "Zn", "second_percent": 15, "third": "B", "third_percent": 22, "fourth": null, "fourth_percent": 0, "nitrogen": 0}, "nominal_atomic_percent": {"B": 8.03, "O": 63.5, "Si": 22.99, "Zn": 5.47}, "method": "One cell of this glass, which learned potentials quenched from the melt and DFT then relaxed. One cell's values scatter about the glass's. Springs kept the hot anions from pairing. So fast a quench leaves more disorder than a real glass has, and the composition may really crystallise or unmix. VASP then calculated the cells in r²SCAN+rVV10 at one k-point, without spin. A cell counts as relaxed if no force is over 0.15 eV/Å. A learned potential proposes how the ions follow a strain or a field, and directions in which it slides are pinned. That can leave one cell's modulus a fifth too high. The moduli are Voigt's averages, an upper bound. Neighbours are counted within 1.32 times the cation's usual distance to its three nearest anions, and their means are over the cations. The mean bond length averages each kind of bond's median. The formation energy is from the elements' crystals and molecules, whose runs had their own cutoff and k-meshes, with no correction. The electrons' responses are plain r²SCAN's. The spectrum is of independent electrons on a finer mesh, with the empty bands raised by HSE06's shift. Tauc's line is fitted where α is 30,000 to 200,000 per cm, and no gap is given where it ends well below the cells' lowest transitions. The index is at 633 nm, from ε∞ in a finite field, with that spectrum's dispersion.", "check_against_measurements": {"summary": "Against measurements on dense films and bulk glasses of oxides and oxynitrides, this method's mean error, and its root-mean-square error in a change, were: density 1% low and 5% (45 cases); Young's modulus 18% low and 21% (29 cases); index 1% high and 3% (34 cases); dielectric constant κ 3% low and 37% (76 cases); Tauc gap 13% low and 23% (31 cases, and 1 with no value). Over amorphous materials of all sorts, they were 1% high and 2% for 50 bond lengths, and 1% high and 13% for 53 coordination numbers. No formation energy or thermal conductivity was compared.", "properties": {"density": {"bar": "met", "least_change_taken_as_resolved": "12%"}, "Young's modulus": {"bar": "missed, with an error in a change of 21% (23% among films), against a bar of 11% and 64% for predicting no change", "least_change_taken_as_resolved": "26%"}, "refractive index": {"bar": "missed, with an error in a change of 4.1% among films, against a bar of 3.5% and 19% for predicting no change", "least_change_taken_as_resolved": "7%"}, "dielectric constant κ": {"bar": "missed, with an error in a change of 37% (45% among films), against a bar of 15% and 90% for predicting no change", "least_change_taken_as_resolved": "57%"}, "Tauc gap": {"bar": "missed, with an error in a change of 23%, against a bar of 9% and 39% for predicting no change", "least_change_taken_as_resolved": "26%"}, "mean bond length": {"bar": "missed, with an error in a change of 2.7% among films, against a bar of 2% and 22% for predicting no change", "least_change_taken_as_resolved": "4%"}, "mean coordination number": {"bar": "missed, with an error in a change of 13% (15% among films), against a bar of 10% and 69% for predicting no change", "least_change_taken_as_resolved": "17%"}}}, "atoms_in_the_cell": {"B": 8, "O": 63, "Si": 23, "Zn": 5}, "density_g_per_cm3": 2.435, "youngs_modulus_gpa": 56.459, "mean_coordination": 3.833, "mean_bond_length_angstrom": 1.629, "formation_energy_ev_per_atom": -2.707, "bulk_modulus_gpa": 45.268, "shear_modulus_gpa": 21.847, "failures": [], "structure_from_the_learned_potential": {"cubic_cell_side_angstrom": 11.238, "positions_angstrom": {"B": [[2.649, 2.704, 9.005], [4.285, 7.214, 5.27], [0.724, 2.647, 5.906], [4.255, 3.683, 8.57], [7.601, 1.67, 10.118], [6.111, 5.84, 0.785], [5.823, 0.068, 9.237], [5.86, 1.207, 2.141]], "O": [[4.222, 5.827, 5.306], [3.04, 8.785, 10.653], [6.573, 0.041, 2.158], [10.299, 10.197, 10.15], [1.452, 2.1, 9.179], [6.609, 5.083, 6.406], [2.562, 6.636, 9.011], [4.523, 1.188, 2.403], [7.216, 9.693, 6.034], [3.18, 6.201, 0.271], [4.21, 4.749, 7.619], [5.567, 3.363, 8.964], [9.349, 5.299, 0.084], [7.385, 8.869, 2.614], [4.973, 7.634, 9.992], [9.825, 8.888, 3.755], [8.598, 10.388, 8.117], [6.449, 0.901, 10.12], [3.21, 3.768, 9.613], [3.47, 10.152, 3.425], [6.113, 11.232, 7.91], [7.853, 7.465, 4.713], [7.464, 7.349, 7.289], [3.176, 7.885, 4.837], [9.135, 5.286, 6.956], [9.074, 6.823, 2.359], [4.945, 3.308, 5.496], [10.009, 4.01, 9.024], [2.284, 1.224, 3.743], [1.826, 3.478, 5.547], [5.578, 9.364, 0.686], [5.402, 7.873, 5.655], [9.183, 3.652, 2.314], [0.523, 5.434, 10.297], [0.48, 5.532, 7.685], [1.208, 8.735, 3.285], [8.174, 10.066, 0.446], [6.561, 2.386, 2.025], [10.724, 9.619, 1.398], [4.526, 0.818, 5.031], [9.437, 7.865, 11.188], [8.808, 1.113, 9.877], [7.39, 5.273, 8.974], [7.606, 2.995, 10.418], [5.262, 6.021, 1.837], [3.465, 7.824, 2.264], [1.893, 10.822, 8.401], [7.182, 6.673, 0.628], [10.707, 3.13, 0.113], [11.184, 2.026, 4.772], [2.782, 5.274, 2.706], [7.841, 1.059, 6.348], [3.588, 2.367, 8.004], [1.346, 1.509, 6.618], [5.886, 4.838, 11.138], [0.283, 7.816, 9.099], [0.045, 11.036, 3.518], [4.848, 10.458, 9.685], [9.098, 1.387, 1.748], [7.92, 2.295, 4.193], [10.769, 3.266, 6.593], [0.362, 2.137, 2.234], [10.705, 0.663, 8.169]], "Si": [[0.691, 1.258, 3.539], [2.82, 8.672, 3.455], [1.074, 0.908, 8.113], [9.592, 11.208, 9.084], [5.042, 4.723, 6.258], [7.464, 10.904, 7.08], [11.081, 9.538, 2.974], [10.443, 4.541, 7.561], [6.913, 9.873, 1.45], [8.097, 2.428, 2.596], [3.74, 0.488, 3.659], [3.41, 7.158, 10.258], [0.941, 6.371, 9.021], [8.781, 6.629, 0.758], [10.474, 4.479, 10.501], [8.532, 7.989, 3.353], [4.684, 9.16, 10.594], [6.984, 8.096, 5.931], [9.653, 9.435, 0.199], [6.605, 4.154, 9.87], [3.647, 6.259, 1.827], [7.658, 5.743, 7.454], [10.221, 2.598, 1.533]], "Zn": [[9.339, 2.029, 5.535], [6.264, 1.869, 5.247], [3.358, 2.122, 6.091], [1.279, 9.319, 9.168], [2.523, 4.643, 4.346]]}}, "structure_relaxed_by_dft": {"cubic_cell_side_angstrom": 11.212, "positions_angstrom": {"B": [[2.635, 2.712, 9.003], [4.26, 7.2, 5.263], [0.728, 2.643, 5.892], [4.249, 3.666, 8.559], [7.588, 1.665, 10.117], [6.091, 5.817, 0.795], [5.801, 0.08, 9.224], [5.849, 1.22, 2.116]], "O": [[4.197, 5.808, 5.292], [3.019, 8.754, 10.622], [6.563, 0.053, 2.135], [10.285, 10.165, 10.118], [1.43, 2.114, 9.158], [6.591, 5.088, 6.393], [2.568, 6.608, 8.969], [4.515, 1.2, 2.393], [7.182, 9.688, 6.012], [3.179, 6.17, 0.261], [4.206, 4.736, 7.607], [5.566, 3.343, 8.946], [9.331, 5.273, 0.087], [7.367, 8.854, 2.612], [4.965, 7.613, 9.959], [9.795, 8.875, 3.763], [8.564, 10.362, 8.103], [6.432, 0.903, 10.113], [3.208, 3.772, 9.612], [3.471, 10.126, 3.393], [6.092, 0.021, 7.895], [7.819, 7.442, 4.71], [7.438, 7.358, 7.293], [3.154, 7.869, 4.821], [9.11, 5.295, 6.934], [9.057, 6.809, 2.355], [4.939, 3.295, 5.477], [9.976, 4.002, 8.991], [2.293, 1.219, 3.752], [1.832, 3.48, 5.56], [5.551, 9.334, 0.69], [5.375, 7.853, 5.661], [9.182, 3.649, 2.296], [0.53, 5.41, 10.264], [0.479, 5.524, 7.653], [1.2, 8.716, 3.264], [8.143, 10.027, 0.42], [6.556, 2.399, 1.992], [10.685, 9.581, 1.391], [4.545, 0.796, 5.02], [9.41, 7.832, 11.142], [8.794, 1.104, 9.873], [7.373, 5.268, 8.961], [7.601, 2.993, 10.417], [5.244, 5.994, 1.85], [3.451, 7.796, 2.246], [1.897, 10.803, 8.409], [7.162, 6.648, 0.637], [10.694, 3.105, 0.089], [11.168, 2.033, 4.751], [2.757, 5.252, 2.706], [7.827, 1.075, 6.343], [3.577, 2.359, 8.001], [1.343, 1.492, 6.599], [5.86, 4.822, 11.115], [0.295, 7.804, 9.086], [0.042, 11.02, 3.495], [4.83, 10.431, 9.662], [9.087, 1.376, 1.73], [7.907, 2.283, 4.169], [10.738, 3.255, 6.577], [0.384, 2.134, 2.214], [10.675, 0.662, 8.142]], "Si": [[0.703, 1.26, 3.524], [2.809, 8.653, 3.434], [1.069, 0.905, 8.1], [9.569, 11.179, 9.063], [5.031, 4.709, 6.239], [7.438, 10.892, 7.063], [11.045, 9.519, 2.968], [10.412, 4.538, 7.531], [6.892, 9.851, 1.442], [8.088, 2.43, 2.574], [3.746, 0.484, 3.647], [3.406, 7.125, 10.223], [0.944, 6.354, 8.99], [8.761, 6.605, 0.755], [10.45, 4.459, 10.466], [8.508, 7.97, 3.355], [4.666, 9.136, 10.569], [6.955, 8.089, 5.923], [9.626, 9.4, 0.183], [6.596, 4.143, 9.856], [3.629, 6.228, 1.823], [7.638, 5.75, 7.444], [10.214, 2.586, 1.516]], "Zn": [[9.321, 2.043, 5.527], [6.26, 1.862, 5.228], [3.358, 2.095, 6.089], [1.308, 9.301, 9.212], [2.526, 4.657, 4.369]]}}, "run_times": ["melt and quench on the learned potential PET-MAD-S 1.6 (with VASP's single points, to correct its pressure), 6 runs (99 to 101 atoms): 5,395 to 6,473 s each on 4 vCPUs (AMD EPYC).", "r²SCAN+rVV10 relaxation in VASP, 6 runs (99 to 101 atoms): 440 to 1,488 s each on 16 vCPUs (AMD EPYC, Intel Xeon).", "r²SCAN response to a field in VASP, 4 runs (99 to 101 atoms): 891 to 1,179 s each on 16 vCPUs (AMD EPYC, Intel Xeon).", "r²SCAN response to a field in VASP (again, by damped steps, as the Born charges had missed their sum rule), 4 runs (99 to 101 atoms): 978 to 3,124 s each on 16 vCPUs (AMD EPYC, Intel Xeon).", "r²SCAN+rVV10 force constants in VASP, 4 runs (99 to 101 atoms): 870 to 1,830 s each on 16 vCPUs (AMD EPYC, Intel Xeon).", "r²SCAN+rVV10 elastic constants in VASP, 5 runs (99 to 101 atoms): 1,382 to 2,738 s each on 16 vCPUs (AMD EPYC, Intel Xeon).", "HSE06 levels in VASP, 4 runs (99 to 101 atoms): 119 to 136 s each on 16 vCPUs (AMD EPYC, Intel Xeon).", "r²SCAN optical spectrum in VASP, 4 runs (99 to 101 atoms): 390 to 1,327 s each on 16 vCPUs (AMD EPYC, Intel Xeon).", "r²SCAN+rVV10 elastic constants in VASP, with no result: 1,475 s on 16 vCPUs (AMD EPYC)."]}